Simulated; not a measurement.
{"formula": "Cr(BF4)2", "space_group": "C2/m", "property": "band gap and magnetic moments under pressure", "method": {"name": "r²SCAN+U+rVV10 (U = 1 eV on Cr), from cells of slightly less and more volume with the shape and atoms relaxed, at 0 K", "program": "dft", "known_error": "In our tests of r²SCAN on nine mostly stiff crystals without moments, the gap's dE/d ln V was on average 1.0 eV from the measured one and its dE/dP 7 meV per GPa, though a soft crystal's error per GPa can be many times that, and those tests say nothing of a magnet's slopes."}, "notes": ["Its molecules, chains or layers are only weakly bound to one another, so the modulus, and any slope per GPa, is rough.", "The remaining notes are on the crystal's structure and ground state.", "In our tests on five chlorides and bromides, the gap in r²SCAN with a U was up to 1.5 eV too narrow. We have tested no fluoride, whose gap may be several eV too narrow.", "r²SCAN+U+rVV10 can choose the wrong magnetic order, or give one to a crystal that really has none."], "caution": "Some of these results are doubtful; see the notes after them.", "values": {"gap_slope_with_pressure_meV_per_GPa": -11.2, "gap_slope_with_log_volume_eV": 0.18, "least_direct_gap_slope_with_log_volume_eV": 0.18, "log_moment_slope_with_log_volume": 0.01, "hydrostatic_bulk_modulus_GPa": 16.0}, "structure": {"cell": {"a": 9.531, "b": 5.623, "c": 4.85, "beta": 106.05}, "sites": [["Cr", "2a", 0, 0, 0], ["B", "4i", 0.1995, 0, 0.6711], ["F", "4i", 0.1605, 0, 0.3599], ["F", "4i", 0.3466, 0, 0.77], ["F", "8j", 0.1321, 0.1974, 0.76]], "relaxed_in": "r²SCAN+U+rVV10 (U = 1 eV on Cr)", "starting_structure": "a calculated one from the Alexandria database"}, "ground_state": {"method": "r²SCAN+U+rVV10", "program": "dft", "energy_above_hull_meV_per_atom": 38, "band_gap_eV": 2.23, "magnetic_order": "antiferromagnetic", "kind_of_order_is_decided_in_this_method": false}, "notes_on_the_results": {"notes": ["With 2% less and more volume (steps of 0.02 in ln V), and the shape and atoms relaxed, in the same magnetic order, the pressure changes by +0.34 and −0.29 GPa, which is a bulk modulus of 16.0 GPa. Each 1% of volume changes a by 0.33%, b by 0.74% and c by −0.16%, and the angles too.", "The r²SCAN+U+rVV10 gap changes by −4 meV when squeezed and by +3 meV when stretched, so dE/d ln V is 0.18 eV and dE/dP is −11.2 meV per GPa.", "The gap stays direct, so the least direct gap has nearly the same slope.", "The integral of the spin density's size, which is 0.37 μB per atom, changes by −0.02% when squeezed and by +0.02% when stretched, so d ln m/d ln V is 0.01.", "A small strain leads to a lower energy, so the structure may be unstable, and these results are for it with its symmetry kept.", "A slope of under 1 eV in the volume is within the method's error, so even its sign is unsure.", "The remaining notes are on the crystal's structure and ground state.", "The crystal lies 38 meV per atom above another structure of this formula, one from our own calculations in space group C2/m too but with its atoms arranged differently.", "The magnetic order is undecided, since the lowest states are too close to rank with confidence.", "The gap depends on the order: in r²SCAN+U+rVV10 and on the same k-points, another state, with a net moment of 4.0 μB per formula unit, has a gap that is 0.05 eV narrower."]}, "run_times": {"this_property": ["r²SCAN+U+rVV10 relaxation in a fixed cell, 7 runs (22 atoms, 160 k-points, spin-polarised): from 18 s (1 step) to 35 s (5 steps) on 16 vCPUs (AMD EPYC), summing to 2.9 min.", "r²SCAN+U+rVV10 single point with band energies, 3 runs (22 atoms, 160 k-points, bands at 50 k-points, spin-polarised): 14 to 16 s each on 16 vCPUs (AMD EPYC), summing to 45 s.", "Together these used 58 vCPU-minutes."]}}